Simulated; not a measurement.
{"material": "amorphous Si₅₀B₂₂Na₁₈Al₁₀ oxide", "nominal_atomic_percent": {"Al": 3.89, "B": 8.56, "Na": 7.0, "O": 61.09, "Si": 19.46}, "how_its_cells_were_made": "The learned potential PET-MAD-S 1.6 cooled 6 melts of about 103 atoms (starting temperature 4100 to 4500 K) at 110 to 120 K/ps, with its pressure corrected to DFT's, to 45% of their starting temperature, and then to 300 K in a few ps. VASP, in r²SCAN+rVV10 without spin, then relaxed each glass's atoms and volume at 0 K. Springs kept the hot anions from pairing. So fast a quench leaves more disorder than a real glass has, and the composition may really crystallise or unmix.", "caution": "Some of these results are doubtful; see the notes after them.", "cells": 6, "density": {"method": "The volume that VASP's r²SCAN+rVV10 gave after the learned potential's quench.", "known_error": "It was 4% from the measured density (root mean square) in 45 oxide glasses and dense films.", "g_per_cm3": 2.21}, "thermal_conductivity": {"method": "Calculated by the harmonic theory of Allen and Feldman, in r²SCAN+rVV10 without spin, by our plane-wave PAW DFT code. That relaxed each cell's atoms again at its volume, to 0.003 eV/Å, and found its force constants by perturbation theory, at 500 eV and Γ. They were interpolated to 4×4×4 wavevectors, with the long-ranged forces of the Born charges. A mode's diffusivity sums its couplings to the others by the heat flux, and we gave that sum's delta function a Gaussian's standard deviation of 1.4 to 1.5 meV, which is four spacings of the lower half of the modes. The modes have Bose–Einstein statistics, and the structure is frozen at every temperature. Anharmonicity, the long free paths of sound waves, any electrons' heat and a film's interfaces are left out.", "known_error": "It usually reads low, and it failed its check on films. For about 55 bulk oxide glasses at room temperature, it gave a median 0.8 of the measured value, and 0.65 to 1.1 for eight in ten. About a quarter of those were measured as diffusivities, which we multiplied by our own heat capacities. For 19 oxide and nitride films the median was 0.8 too, but that range was 0.5 to 1.6, and it predicted the changes between one laboratory's films no better than assuming none. In–Zn and In–Ga–Zn oxides read 0.45 to 0.75, and no oxide of Hf or Zr could be checked. Other temperatures are nearly unchecked, and the cold values can be much lower still, as Si₃N₄'s was at 100 K.", "numerical_tests": "In tests on three to fourteen oxide cells each, other k-points, a higher cutoff or HSE06 moved the value at 300 K by under 2%. Twice the atoms moved Al₂O₃'s by 2%, and SiO₂'s by −1 ± 8%. VASP's force constants, with our own sum, agreed within 3% in two cells.", "cautions": ["Some of these results are doubtful; see the notes after them."], "at_300_k_w_per_m_k": 0.748, "its_standard_error_over_the_cells": 0.03, "by_cell_at_300_k_w_per_m_k": {"1": 0.792, "2": 0.7, "3": 0.781, "4": 0.649, "5": 0.708, "6": 0.861}, "thermal_diffusivity_at_300_k_mm2_per_s": 0.423, "by_temperature_w_per_m_k": {"100 K": 0.393, "150 K": 0.53, "200 K": 0.626, "250 K": 0.696, "300 K": 0.748, "400 K": 0.821, "500 K": 0.868, "600 K": 0.898}, "notes_on_the_results": {"cautions": ["In cell 1, some interpolated modes away from Γ are imaginary, and are left out."]}}, "minimum_thermal_conductivity": {"method": "Cahill and Pohl's formula, for comparison, with the speeds of sound from Voigt's averages of VASP's r²SCAN+rVV10 elastic constants. For those a learned potential proposed how the ions follow a strain.", "known_error": "For about 75 oxides and nitrides, the value at 300 K was a median 1.0 times the measured one, and 0.7 to 1.6 for eight in ten. Such cells' Young's moduli average about a fifth under the measured ones, so the speeds are probably a tenth low.", "longitudinal_and_transverse_speeds_km_per_s": [5.04, 2.96], "at_300_k_w_per_m_k": 0.93, "at_high_temperature_w_per_m_k": 1.0}, "thermodynamics": {"method": "Our harmonic sums over the same r²SCAN+rVV10 modes of our DFT code, at constant volume.", "known_error": "They weren't checked against measurements. They leave out anharmonicity, expansion, the glass transition and the configurational entropy.", "heat_capacity_j_per_g_k": {"100 K": 0.318, "150 K": 0.473, "200 K": 0.601, "250 K": 0.71, "300 K": 0.801, "400 K": 0.941, "500 K": 1.04, "600 K": 1.11}, "vibrational_entropy_at_300_k_j_per_k_and_mole_of_atoms": 15.5, "zero_point_energy_mev_per_atom": 103.0}, "vibrations": {"method": "Our sums over the same harmonic r²SCAN+rVV10 modes and Allen–Feldman diffusivities of our DFT code, with the cells pooled. A participation ratio is 1 where all atoms share a mode's energy equally.", "known_error": "They weren't checked against measurements. In four cells of various glasses, VASP's wavenumbers agreed within about 5 cm⁻¹ (root mean square). So small a cell describes the lowest band poorly, and overstates a localised mode's participation ratio.", "columns": ["per cent of the modes", "their mean diffusivity in mm²/s", "per cent of the conductivity at 300 K", "their mean participation ratio at Γ", "per cent of the infrared intensity at Γ, by the Born charges of every cell"], "by_wavenumber_per_cm": {"0 to 100": [7.9, 0.712, 21.9, 0.31, 0.4], "100 to 200": [13.5, 0.54, 27.4, 0.34, 1.2], "200 to 300": [11.9, 0.46, 19.1, 0.41, 1.4], "300 to 400": [11.2, 0.377, 13.2, 0.43, 3.2], "400 to 500": [9.7, 0.298, 7.9, 0.38, 6.8], "500 to 600": [5.6, 0.214, 2.7, 0.33, 3.2], "600 to 700": [6.6, 0.252, 3.1, 0.27, 4.2], "700 to 800": [6.9, 0.228, 2.3, 0.27, 5.6], "800 to 900": [4.4, 0.116, 0.6, 0.17, 6.1], "900 to 1000": [4.7, 0.095, 0.4, 0.12, 12.2], "1000 to 1100": [6.4, 0.162, 0.7, 0.15, 22.2], "1100 to 1200": [5.4, 0.217, 0.6, 0.14, 13.1], "1200 to 1300": [1.8, 0.125, 0.1, 0.07, 5.0], "1300 to 1400": [1.6, 0.1, 0.0, 0.05, 6.1], "1400 to 1500": [1.6, 0.124, 0.0, 0.05, 7.0], "1500 to 1600": [0.6, 0.053, 0.0, 0.02, 2.3], "2000 to 2100": [0.1, 0.012, 0.0, 0.02, 0.2]}}, "dielectric_response": {"method": "Perturbation theory in r²SCAN+rVV10 by our DFT code, on a shifted 2×2×2 mesh, with the ions' part from the harmonic modes at Γ. One soft mode can dominate that part in a cell, so these are medians over every cell.", "known_error": "These weren't themselves checked against measurements. In 356 oxide cells both constants were a median 2% above those of a method in VASP, whose static constant erred by about 25% against measured oxides. That one was 1.6 to 1.8 times too high for five of nine films with much La or Zr, and only 0.4 to 0.6 of the four highest measured constants, those of Nb₂O₅, SrTa₂O₆, LaLuO₃ and a bismuth borate.", "electronic_dielectric_constant": 2.18, "static_dielectric_constant": 4.96, "mean_born_charges_e": {"Al": 2.58, "B": 2.14, "Na": 1.1, "O": -1.58, "Si": 3.1}}, "notes_on_the_results": {"caution": ["In these cells, as last relaxed in r²SCAN+rVV10 by our DFT code, boron has only two neighbours within 2 Å at 1 of 53 sites. The learned potential's fast quench often leaves such atoms, which a real glass needn't have. In r²SCAN+rVV10, cells with them typically have a harmonic mode at 1,800 to 2,100 cm⁻¹, which cells without them lack."]}, "run_times": ["r²SCAN+rVV10 relaxation, perturbation theory with a field and Allen–Feldman sums in our DFT code, 6 runs (102 to 103 atoms): 362 to 550 s each on 16 vCPUs (AMD EPYC)."]}